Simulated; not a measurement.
{"material": "amorphous Ge₂₇Se₇₃", "nominal_atomic_percent": {"Ge": 27.0, "Se": 73.0}, "how_its_cells_were_made": "A learned potential (a NEP) cooled 6 melts of about 100 atoms (starting temperature 1200 K) at 0.7 K/ps, under 0.3 GPa, and another, PET-MAD, annealed them. VASP, in r²SCAN+rVV10 without spin, then relaxed each glass's atoms and volume at 0 K. The melts were cooled under a load, which was chosen to bring six trial glasses near their measured densities. So fast a quench leaves more disorder than a real glass has, and the composition may really crystallise or unmix.", "cell": "Number 1 of 6. One cell's values scatter about the glass's.", "atoms_in_the_cell": {"Ge": 27, "Se": 73}, "structure": {"method": "A learned potential's quench, last relaxed in r²SCAN+rVV10 by our DFT code.", "cubic_cell_side_angstrom": 14.686, "positions_angstrom": {"Ge": [[1.95, 9.44, 0.99], [12.19, 7.53, 12.41], [0.51, 11.44, 6.3], [6.0, 4.78, 4.13], [7.31, 13.1, 2.64], [3.82, 7.15, 13.97], [13.17, 13.45, 5.16], [7.2, 10.23, 10.75], [9.3, 6.9, 14.41], [0.82, 5.05, 3.39], [8.93, 10.28, 7.7], [6.85, 14.22, 10.49], [9.59, 13.24, 5.54], [12.8, 10.97, 11.49], [6.01, 5.42, 0.55], [8.66, 6.2, 4.79], [0.78, 0.86, 14.21], [3.83, 0.37, 8.64], [14.37, 7.99, 9.92], [11.24, 1.83, 4.78], [11.87, 5.1, 3.53], [2.16, 9.02, 7.31], [9.26, 1.73, 11.88], [1.95, 1.56, 10.73], [14.55, 12.05, 14.44], [11.93, 14.16, 13.06], [3.15, 6.0, 5.77]], "Se": [[4.74, 0.82, 3.35], [11.56, 6.12, 14.22], [7.13, 2.73, 12.25], [4.12, 8.07, 6.41], [8.49, 7.09, 12.18], [5.26, 12.3, 1.78], [9.37, 6.87, 6.96], [2.65, 6.53, 3.54], [6.59, 7.1, 4.05], [10.3, 6.86, 3.22], [11.46, 9.71, 12.98], [2.56, 11.35, 7.51], [1.66, 13.49, 0.35], [0.14, 9.09, 6.09], [10.33, 8.93, 6.35], [14.53, 7.55, 12.24], [2.73, 0.35, 6.5], [6.59, 10.35, 7.24], [9.59, 0.86, 6.16], [13.71, 6.57, 3.52], [0.36, 2.41, 9.12], [9.13, 12.4, 1.25], [6.87, 8.73, 12.61], [4.1, 13.91, 4.98], [0.28, 11.6, 12.18], [14.37, 10.11, 1.09], [8.22, 10.73, 14.54], [5.7, 9.31, 9.16], [8.96, 0.43, 9.92], [2.72, 10.25, 3.13], [8.12, 3.91, 4.75], [8.31, 4.92, 0.64], [12.96, 1.32, 9.19], [10.81, 3.47, 11.47], [1.15, 5.32, 6.87], [9.83, 12.46, 7.74], [5.47, 7.71, 0.88], [6.77, 12.27, 11.88], [13.45, 1.08, 5.04], [10.47, 1.92, 2.55], [8.98, 8.82, 1.14], [11.42, 12.88, 11.12], [12.44, 12.94, 0.33], [11.45, 4.05, 5.62], [13.48, 12.66, 7.38], [0.77, 4.05, 1.22], [12.18, 3.39, 1.89], [7.08, 0.79, 2.96], [5.04, 3.94, 2.13], [0.86, 3.6, 5.27], [1.95, 7.69, 9.26], [4.68, 4.23, 6.01], [2.29, 2.24, 12.99], [11.36, 3.0, 9.23], [9.91, 0.5, 13.79], [13.26, 10.03, 9.35], [7.55, 12.26, 4.87], [13.71, 1.01, 12.62], [5.9, 13.98, 8.31], [0.81, 1.73, 1.72], [9.36, 9.82, 9.96], [4.67, 5.06, 13.26], [3.45, 10.45, 14.1], [11.27, 12.59, 4.01], [3.76, 2.59, 9.53], [0.43, 12.52, 4.18], [3.34, 8.87, 12.36], [5.86, 0.76, 12.28], [5.03, 10.31, 3.05], [11.23, 6.89, 10.28], [1.73, 7.14, 0.45], [2.46, 13.98, 10.27], [13.11, 6.2, 9.05]]}}, "density": {"method": "The volume that VASP's r²SCAN+rVV10 gave after the learned potential's quench.", "known_error": "It was about 4% under the measured density in 32 chalcogenide glasses and films.", "g_per_cm3": 4.05}, "thermal_conductivity": {"method": "Calculated by the harmonic theory of Allen and Feldman, in r²SCAN+rVV10 without spin, by our plane-wave PAW DFT code. That relaxed the cell's atoms again at its volume, to 0.003 eV/Å, and found its force constants by perturbation theory, at 300 eV and Γ. They were interpolated to 4×4×4 wavevectors, with the long-ranged forces of the Born charges. A mode's diffusivity sums its couplings to the others by the heat flux, and we gave that sum's delta function a Gaussian's standard deviation of 0.39 meV, which is four spacings of the lower half of the modes. The modes have Bose–Einstein statistics, and the structure is frozen at every temperature. Anharmonicity, the long free paths of sound waves, any electrons' heat and a film's interfaces are left out.", "known_error": "It usually reads low, and it failed its check on changes. For about 35 chalcogenide glasses and films at room temperature, it gave a median of about 0.75 of the measured value, and 0.6 to 1.15 for eight in ten. Most bulk selenides read about 0.7, as did Ge₂Sb₂Te₅, the best-measured film, while one laboratory's films and two Te-rich glasses mostly read high. It followed the changes among bulk Ge–Ga–Se glasses, but among like tellurides it did worse than assuming none. Other temperatures are unchecked, and many such glasses soften or crystallise below 600 K.", "cautions": ["Some of these results are doubtful; see the notes after them."], "at_300_k_w_per_m_k": 0.136, "along_x_y_and_z_at_300_k_w_per_m_k": [0.167, 0.123, 0.117], "by_temperature_w_per_m_k": {"100 K": 0.118, "150 K": 0.127, "200 K": 0.132, "250 K": 0.134, "300 K": 0.136, "400 K": 0.137, "500 K": 0.138, "600 K": 0.138}, "notes_on_the_results": {"cautions": ["In this cell, some interpolated modes away from Γ are imaginary, and are left out."]}}, "dielectric_response": {"method": "Perturbation theory in r²SCAN+rVV10 by our DFT code, on one shifted k-point, with the ions' part from the harmonic modes at Γ. One soft mode can dominate that part in a cell.", "known_error": "These weren't checked against measurements, and defect levels in a quenched cell's gap can inflate them. In 99 chalcogenide cells the electronic constant was a median 6% above that of a method in VASP, and the static one 9%.", "electronic_dielectric_constant": 5.81, "static_dielectric_constant": 7.48, "mean_born_charges_e": {"Ge": 2.35, "Se": -0.87}}, "run_times": ["r²SCAN+rVV10 relaxation, perturbation theory with a field and Allen–Feldman sums in our DFT code (100 atoms): 1,208 s on 16 vCPUs (AMD EPYC)."]}